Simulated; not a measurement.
{"formula": "In3IBr2", "space_group": "I4/mmm", "property": "band gap", "method": {"name": "HSE06, without phonons or spin–orbit coupling, but for the values that name the coupling", "program": "dft", "known_error": "In our tests on 31 oxides and halides of Zn, Cd, Ga, In, Ge, Sn or Sb, HSE06's gap was nearly always narrower than the measured one, by 0.55 eV on average."}, "notes": ["The change that spin–orbit coupling makes to the gap is from HSE06 made self-consistent with it.", "Coordinates of k are in the reciprocal axes of the conventional cell."], "values": {"band_gap_eV": 1.26, "gap_type": "direct", "valence_top_at": "zone-boundary point k = (0.5, 0, 0.5)", "conduction_bottom_at": "zone-boundary point k = (0.5, 0, 0.5)", "least_direct_gap_eV": 1.26, "band_gap_with_spin_orbit_eV": 1.21, "least_direct_gap_with_spin_orbit_eV": 1.21}, "structure": {"cell": {"a": 4.722, "c": 19.942}, "sites": [["In", "2a", 0, 0, 0], ["In", "4e", 0, 0, 0.3282], ["I", "2b", 0, 0, 0.5], ["Br", "4e", 0, 0, 0.1639]], "relaxed_in": "r²SCAN+rVV10", "starting_structure": "a calculated one from the Alexandria database"}, "ground_state": {"method": "r²SCAN+rVV10", "program": "dft", "energy_above_hull_meV_per_atom": 82, "band_gap_eV": 0.89, "band_gap_with_spin_orbit_eV": 0.86, "magnetic_order": "none"}, "run_times": {"this_property": ["HSE06 single point with band energies, 2 runs (6 atoms, bands at 1 k-point): 6 s (25 k-points) and 16 s (64 k-points) on 16 vCPUs.", "HSE06+SOC single point with band energies (6 atoms, 25 k-points, bands at 1 k-point): 18 s on 16 vCPUs (AMD EPYC).", "Together these used 11 vCPU-minutes."]}}